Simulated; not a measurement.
{"molecule": "NiF(dmamp)", "what": "The cross section and rate for the ionisation of (1-dimethylamino-2-methyl-2-propoxo)fluoronickel by electrons, with its polarisability, in the gas", "formula": "C6H14FNNiO", "ligands": {"dmamp": "1-dimethylamino-2-methyl-2-propoxo"}, "about": "Each species is calculated as one molecule in vacuum, in its lowest form found. Molecules are chosen to fill series, and some have never been made.", "series": ["The ions of MF(dmamp), in the gas", "The ions of Ni(dmamp)X, in the gas", "The ions of NiFX, in the gas", "The ions of NiF₂₋ₙ(dmamp)ₙ, in the gas"], "method": {"structure": "The lowest form found of the neutral, a triplet, from starts that the learned potential OrbMol-v2 proposed. It was relaxed in ωB97X-D3(BJ), in PySCF.", "cross_section": "The binary-encounter-Bethe (BEB) model of Kim and Rudd (Phys. Rev. A 50, 3954), a formula with no fitted constant, on the binding and kinetic energies of Hartree–Fock orbitals from PySCF 2.15.1. Those are in def2-TZVP. The level with the largest share (24%) of the orbital that ωB97X-D3(BJ)'s ion lacks is moved to ωB97M-V's vertical ionisation energy, as is any that lies above that, and the others keep Hartree–Fock's energies, which are often too deep. The rates depend strongly on those levels, so they're rougher than the peak. It's the total over all the ions that a collision gives, but leaves out excitation followed by autoionisation. Orbitals of like energies are listed together. Atoms beyond Ne have that basis uncontracted, and SBKJC core potentials, after Huo and Kim (Chem. Phys. Lett. 319, 576). Ionisation from those cores is left out.", "on_G₀W₀'s_levels": "The same sum, on ωB97X-D3(BJ)'s orbitals in that basis, with their binding energies from PySCF's G₀W₀ (density-fitted, by analytic continuation), and with no level moved. Each estimates a band of the photoelectron spectrum, without spin–orbit coupling, though beyond about 20 eV a real band often breaks up into satellites. Levels that DFT puts deeper than 40 eV only keep DFT's energies, and are marked so. A level's make-up is Löwdin's, in the free atoms' orbitals. Each spin has levels of its own, which only roughly stand for the ion's multiplets.", "dipole_and_polarisability": "ωB97M-V without its VV10 term, in PySCF, with all electrons in x2c-TZVPPall and diffuse functions. The polarisability is the electronic part alone, from the dipole in small static fields."}, "checks_against_measurements": ["On 1 measured peak cross section of a transition metal's compound, BEB on Hartree–Fock's levels is off by 0.30 Å² (2.0%), but that is too few to judge. BEB on G₀W₀'s levels is off by 9.7%.", "The rates, and the cross sections away from the peak, aren't checked.", "On 23 measured first photoelectron bands of transition metals' compounds (mostly closed shells), G₀W₀ is off by a mean of 0.25 eV (2.6%) and at most 0.7 eV, which passes the limit of 5% that was set beforehand. Their deeper levels aren't checked.", "On 16 measured polarisabilities (of hydrides, halides, three metallocenes and OsO4), ωB97M-V is off by a mean of 0.31 Å³ (3.6%), which passes the limit of 6% that was set beforehand, as do its trends. It had no case like this one, so this counts as unchecked."], "doubts": ["Some of these results are doubtful; see the notes after them."], "vertical_ionisation_energy_eV": {"ωB97M-V": 8.92, "PBE0-D3(BJ)": 8.62, "r²SCAN-D4": 8.03, "B2GP-PLYP-D3(BJ)": 9.25}, "Hartree–Fock_orbitals_[binding_eV,kinetic_eV,electrons]": [[10.8, 54.0, 1], [10.8, 63.0, 1], [11.1, 69.4, 1, "moved to the ionisation energy"], [11.2, 56.9, 1], [11.5, 51.8, 1], [11.9, 48.8, 1], [13.4, 39.1, 1], [13.4, 46.3, 2], [13.5, 55.8, 3], [13.9, 33.4, 2], [14.4, 99.5, 3], [14.5, 84.8, 2], [14.7, 93.2, 1], [14.8, 34.0, 4], [15.5, 33.4, 3], [15.7, 79.7, 2], [15.9, 36.5, 1], [15.9, 78.4, 1], [16.3, 42.1, 1], [16.3, 125.6, 1], [16.4, 52.5, 1], [16.5, 36.4, 1], [17.0, 95.3, 1], [17.5, 140.9, 1], [17.6, 85.5, 1], [18.0, 79.6, 1], [18.2, 44.5, 1], [18.3, 134.8, 1], [18.5, 74.1, 1], [18.6, 179.2, 1], [18.8, 38.9, 1], [19.2, 129.5, 1], [19.3, 167.0, 1], [19.9, 124.7, 1], [20.5, 43.7, 1], [20.6, 238.9, 1], [21.3, 137.2, 1], [23.0, 39.1, 1], [23.1, 45.2, 1], [25.3, 35.0, 2], [26.2, 37.4, 2], [26.8, 36.5, 2], [28.5, 42.8, 2], [34.3, 53.3, 2], [35.3, 60.1, 2], [39.4, 105.1, 2], [85.6, 125.5, 3], [92.7, 127.5, 3], [132.2, 66.2, 1], [138.2, 66.9, 1], [306.2, 436.0, 12], [424.7, 601.9, 2], [557.6, 794.4, 2], [712.2, 1013.4, 2]], "BEB_cross_section_Å²": {"10 eV": 0.0542, "12 eV": 0.292, "15 eV": 1.33, "20 eV": 5.12, "30 eV": 11.7, "50 eV": 18.2, "70 eV": 20.4, "100 eV": 20.8, "200 eV": 17.9, "500 eV": 11.2, "1000 eV": 7.03}, "its_peak": {"eV": 92, "Å²": 20.9}, "BEB_rate_coefficient_for_Maxwellian_electrons_m³_per_s": {"kT = 2 eV": {"value": 2.4e-16, "with_the_methods'_highest_and_lowest_ionisation_energies": [2.2e-16, 2.9e-16]}, "kT = 3 eV": {"value": 2.3e-15, "with_the_methods'_highest_and_lowest_ionisation_energies": [2.2e-15, 2.5e-15]}, "kT = 5 eV": {"value": 1.8e-14, "with_the_methods'_highest_and_lowest_ionisation_energies": [1.8e-14, 1.9e-14]}, "kT = 10 eV": {"value": 1.1e-13, "with_the_methods'_highest_and_lowest_ionisation_energies": [1.1e-13, 1.2e-13]}}, "on_G₀W₀'s_levels": {"G₀W₀_levels_[binding_eV,kinetic_eV,electrons,make-up]": [[9.1, 110.9, 1, "32% O 2p, 25% N 2p"], [9.5, 81.6, 1, "68% O 2p"], [9.6, 71.9, 1, "61% O 2p"], [9.7, 93.7, 1, "48% O 2p"], [10.2, 73.2, 1, "29% O 2p, 24% C 2p"], [10.4, 167.7, 1, "50% Ni 3d, 30% F 2p"], [10.5, 218.8, 1, "89% Ni 3d"], [10.6, 150.4, 1, "50% Ni 3d"], [10.8, 92.5, 1, "38% N 2p, 28% Ni 3d"], [11.2, 142.6, 1, "51% F 2p, 32% Ni 3d"], [11.7, 145.2, 1, "43% Ni 3d, 27% F 2p"], [11.9, 111.4, 1, "73% F 2p"], [12.2, 177.7, 1, "64% Ni 3d"], [12.4, 78.9, 2, "63% F 2p"], [12.5, 44.2, 2, "50% C 2p, 24% H 1s"], [12.5, 126.2, 1, "36% Ni 3d, 25% F 2p"], [12.6, 48.8, 2, "48% C 2p, 24% H 1s"], [13.0, 142.0, 1, "51% Ni 3d"], [13.1, 91.7, 1, "28% C 2p, 27% Ni 3d"], [13.2, 33.8, 1, "55% C 2p, 36% H 1s"], [13.2, 38.8, 1, "53% C 2p, 35% H 1s"], [13.7, 107.7, 1, "34% Ni 3d, 27% C 2p"], [13.8, 64.7, 2, "38% C 2p, 26% H 1s"], [13.9, 38.1, 1, "51% C 2p, 32% H 1s"], [13.9, 50.5, 2, "45% C 2p, 28% H 1s"], [14.2, 96.4, 1, "36% C 2p, 29% Ni 3d"], [14.5, 65.7, 1, "45% C 2p, 24% H 1s"], [14.6, 72.3, 2, "43% C 2p, 24% H 1s"], [14.7, 33.9, 3, "57% C 2p, 28% H 1s"], [14.7, 98.6, 1, "36% C 2p, 32% Ni 3d"], [15.3, 38.7, 1, "52% C 2p, 25% H 1s"], [15.4, 80.5, 1, "35% C 2p, 21% Ni 3d"], [15.5, 34.3, 1, "58% C 2p, 22% H 1s"], [15.5, 44.4, 1, "56% C 2p, 21% H 1s"], [16.8, 37.0, 3, "48% C 2p"], [16.9, 42.7, 1, "45% C 2p"], [17.2, 31.0, 2, "47% C 2p, 22% N 2p"], [18.4, 42.8, 1, "33% C 2p"], [18.5, 47.1, 1, "32% C 2p"], [20.7, 40.2, 2, "32% H 1s, 26% C 2s"], [22.5, 35.8, 2, "47% C 2s, 32% H 1s"], [23.2, 38.5, 2, "46% C 2s, 25% H 1s"], [23.8, 37.5, 2, "46% C 2s, 30% H 1s"], [24.7, 44.7, 2, "46% C 2s"], [29.2, 58.6, 2, "29% O 2s, 25% N 2s"], [29.9, 54.2, 1, "26% C 2s, 26% O 2s"], [30.1, 56.3, 1, "32% O 2s, 25% C 2s"], [33.4, 106.3, 2, "94% F 2s"], [73.9, 125.2, 3, "100% Ni 3p", "DFT's"], [76.8, 126.5, 3, "100% Ni 3p", "DFT's"], [115.0, 65.9, 1, "99% Ni 3s", "DFT's"], [117.6, 66.4, 1, "99% Ni 3s", "DFT's"], [280.3, 435.5, 12, "99% C 1s", "DFT's"], [393.8, 601.4, 2, "100% N 1s", "DFT's"], [521.8, 793.9, 2, "100% O 1s", "DFT's"], [670.9, 1012.9, 2, "100% F 1s", "DFT's"]], "BEB_cross_section_Å²": {"10 eV": 0.077, "12 eV": 0.571, "15 eV": 2.35, "20 eV": 7.05, "30 eV": 14.6, "50 eV": 21.8, "70 eV": 24.1, "100 eV": 24.5, "200 eV": 20.9, "500 eV": 13.1, "1000 eV": 8.21}, "its_peak": {"eV": 90, "Å²": 24.6}, "BEB_rate_coefficient_for_Maxwellian_electrons_m³_per_s": {"kT = 2 eV": 3.9e-16, "kT = 3 eV": 3.5e-15, "kT = 5 eV": 2.5e-14, "kT = 10 eV": 1.5e-13}, "agreement": "Its first level, at 9.08 eV, is 2% above ωB97M-V's vertical ionisation energy without its spin–orbit shift. Its peak is 18% above that on Hartree–Fock's levels, and its rate at kT = 3 eV is 52% above theirs."}, "in_ωB97M-V": {"dipole_moment_D": 4.83, "mean_polarisability_Å³": 16.2}, "atoms_in_ωB97X-D3(BJ)_Å": "Ni 0.000 0.000 0.000; F 0.741 1.153 1.141; O -0.954 -0.852 -1.243; C -0.370 -2.028 -1.761; C -1.482 -3.039 -2.061; C 0.366 -1.684 -3.064; C 0.559 -2.643 -0.680; N 1.278 -1.609 0.102; C 2.587 -1.249 -0.464; C 1.448 -1.999 1.510; H -2.158 -2.629 -2.825; H -2.072 -3.233 -1.151; H -1.073 -3.995 -2.429; H -0.365 -1.341 -3.810; H 1.082 -0.863 -2.915; H 0.903 -2.555 -3.475; H 1.269 -3.375 -1.106; H -0.084 -3.180 0.032; H 2.480 -0.952 -1.513; H 2.997 -0.401 0.102; H 3.287 -2.103 -0.406; H 2.090 -2.894 1.602; H 1.902 -1.161 2.057; H 0.467 -2.214 1.956", "notes_on_the_results": {"doubts": ["In ωB97M-V, NiF(dmamp)⁺ at the neutral's structure is a mixture of spins (⟨S²⟩ is 1.03, against 0.75 for a pure doublet), and no energy is corrected for that.", "In B2GP-PLYP-D3(BJ), NiF(dmamp)⁺ at the neutral's structure slid away from the electronic state that it started in."]}, "run_times": ["ωB97X-D3(BJ) relaxations of a neutral species, with its vibrations, and its single points in four functionals and with spin–orbit coupling, and its ions at that structure, its Hartree–Fock orbitals and its dipole in small fields, in PySCF (24 atoms): 3,021 s on 16 vCPUs (Intel Xeon).", "ωB97X-D3(BJ) single points of a neutral and its cation, with the neutral's Hartree–Fock orbitals and G0W0 levels, in PySCF (24 atoms): 451 s on 16 vCPUs (AMD EPYC)."]}